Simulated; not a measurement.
{"material": "amorphous Bi₅₆Ta₄₄ oxide", "family": "optical oxide films and glasses", "design": {"base": "Bi", "second": "Ta", "second_percent": 44, "third": null, "third_percent": 0, "fourth": null, "fourth_percent": 0}, "nominal_atomic_percent": {"Bi": 19.05, "O": 65.99, "Ta": 14.97}, "method": "One cell of this glass, which learned potentials quenched from the melt and DFT then relaxed. One cell's values scatter about the glass's. Springs kept the hot anions from pairing. So fast a quench leaves more disorder than a real glass has, and the composition may really crystallise or unmix. VASP then calculated the cells in r²SCAN+rVV10 at one k-point, without spin. A cell counts as relaxed if no force is over 0.15 eV/Å. A learned potential proposes how the ions follow a strain or a field, and directions in which it slides are pinned. That can leave one cell's modulus a fifth too high. The moduli are Voigt's averages, an upper bound. Neighbours are counted within 1.32 times the cation's usual distance to its three nearest anions, and their means are over the cations. The mean bond length averages each kind of bond's median. The formation energy is from the elements' crystals and molecules, whose runs had their own cutoff and k-meshes, with no correction. The electrons' responses are plain r²SCAN's. The spectrum is of independent electrons on a finer mesh, with the empty bands raised by HSE06's shift. Tauc's line is fitted where α is 30,000 to 200,000 per cm, and no gap is given where it ends well below the cells' lowest transitions. The index is at 633 nm, from ε∞ in a finite field, with that spectrum's dispersion.", "check_against_measurements": {"summary": "Against measurements on dense films and bulk glasses of oxides and oxynitrides, this method's mean error, and its root-mean-square error in a change, were: density 1% low and 5% (45 cases); Young's modulus 18% low and 21% (29 cases); index 1% high and 3% (34 cases); dielectric constant κ 3% low and 37% (76 cases); Tauc gap 13% low and 23% (31 cases, and 1 with no value). Over amorphous materials of all sorts, they were 1% high and 2% for 50 bond lengths, and 1% high and 13% for 53 coordination numbers. No formation energy or thermal conductivity was compared.", "properties": {"density": {"bar": "met", "least_change_taken_as_resolved": "12%"}, "Young's modulus": {"bar": "missed, with an error in a change of 21% (23% among films), against a bar of 11% and 64% for predicting no change", "least_change_taken_as_resolved": "26%"}, "refractive index": {"bar": "missed, with an error in a change of 4.1% among films, against a bar of 3.5% and 19% for predicting no change", "least_change_taken_as_resolved": "7%"}, "dielectric constant κ": {"bar": "missed, with an error in a change of 37% (45% among films), against a bar of 15% and 90% for predicting no change", "least_change_taken_as_resolved": "57%"}, "Tauc gap": {"bar": "missed, with an error in a change of 23%, against a bar of 9% and 39% for predicting no change", "least_change_taken_as_resolved": "26%"}, "mean bond length": {"bar": "missed, with an error in a change of 2.7% among films, against a bar of 2% and 22% for predicting no change", "least_change_taken_as_resolved": "4%"}, "mean coordination number": {"bar": "missed, with an error in a change of 13% (15% among films), against a bar of 10% and 69% for predicting no change", "least_change_taken_as_resolved": "17%"}}}, "atoms_in_the_cell": {"Bi": 19, "O": 66, "Ta": 15}, "density_g_per_cm3": 8.372, "youngs_modulus_gpa": 63.735, "mean_coordination": 5.706, "mean_bond_length_angstrom": 2.178, "formation_energy_ev_per_atom": -2.256, "bulk_modulus_gpa": 57.564, "shear_modulus_gpa": 24.225, "failures": [], "structure_from_the_learned_potential": {"cubic_cell_side_angstrom": 11.559, "positions_angstrom": {"Bi": [[0.984, 4.803, 3.12], [5.363, 6.522, 7.941], [9.632, 6.971, 0.283], [9.274, 6.244, 6.112], [4.809, 1.42, 3.394], [2.436, 6.692, 10.654], [1.978, 2.74, 6.158], [11.414, 8.315, 8.506], [7.377, 10.014, 2.89], [6.866, 9.688, 6.242], [5.093, 0.823, 11.269], [9.556, 2.8, 3.269], [3.866, 7.46, 3.788], [7.542, 4.073, 8.887], [2.056, 6.289, 6.397], [10.854, 9.47, 4.732], [3.245, 3.59, 9.734], [8.865, 0.284, 10.285], [5.995, 6.984, 0.311]], "O": [[7.621, 7.677, 7.375], [0.409, 6.295, 8.861], [8.793, 9.291, 4.348], [6.991, 0.15, 11.358], [0.833, 1.133, 1.732], [4.675, 11.274, 1.743], [9.709, 7.737, 9.539], [4.761, 2.48, 1.528], [5.646, 0.418, 6.086], [11.227, 2.902, 7.022], [5.068, 11.469, 8.736], [6.898, 2.01, 7.499], [5.612, 8.73, 1.629], [6.596, 2.878, 4.849], [9.218, 4.834, 3.866], [0.405, 0.375, 7.295], [4.296, 2.927, 6.414], [1.73, 4.156, 7.809], [9.066, 2.422, 5.647], [8.477, 2.482, 10.71], [2.675, 1.129, 4.128], [0.831, 10.556, 3.283], [9.171, 5.081, 11.009], [0.256, 10.856, 9.841], [11.199, 8.219, 2.965], [3.969, 4.734, 11.547], [10.753, 1.434, 11.315], [6.026, 9.367, 4.324], [4.217, 5.865, 5.763], [8.111, 10.035, 8.88], [0.895, 7.786, 0.406], [3.856, 7.776, 0.186], [3.83, 5.445, 8.991], [4.274, 10.263, 10.821], [2.764, 8.839, 2.425], [6.336, 4.713, 7.109], [2.946, 1.51, 8.031], [6.6, 5.579, 4.525], [5.145, 2.723, 9.248], [2.021, 7.597, 4.775], [6.891, 6.084, 9.462], [2.608, 10.35, 8.255], [3.102, 8.087, 9.159], [2.077, 10.431, 0.694], [4.939, 9.162, 7.166], [1.962, 1.041, 10.483], [11.276, 3.759, 9.845], [1.974, 4.619, 5.052], [8.717, 0.018, 6.287], [5.866, 8.477, 9.576], [7.307, 0.45, 3.897], [8.077, 6.598, 1.803], [10.559, 3.705, 1.464], [4.42, 3.729, 3.794], [5.664, 5.459, 2.026], [11.332, 5.569, 6.34], [2.222, 3.607, 1.949], [3.038, 5.891, 2.621], [11.056, 0.552, 4.89], [0.27, 2.805, 3.865], [7.92, 8.097, 11.231], [7.679, 3.506, 2.134], [9.563, 1.271, 8.447], [9.366, 4.94, 7.894], [11.098, 10.256, 0.861], [10.432, 8.072, 6.646]], "Ta": [[0.807, 9.098, 1.759], [1.598, 0.212, 8.73], [0.617, 0.157, 0.065], [11.367, 4.567, 8.067], [5.361, 4.336, 5.396], [7.822, 8.281, 9.233], [5.042, 1.484, 7.677], [7.499, 5.165, 2.876], [4.324, 9.539, 8.904], [10.244, 1.227, 6.732], [3.997, 4.285, 1.834], [3.954, 9.608, 1.062], [7.408, 1.321, 5.624], [0.913, 0.896, 3.575], [10.049, 3.364, 11.254]]}}, "structure_relaxed_by_dft": {"cubic_cell_side_angstrom": 11.537, "positions_angstrom": {"Bi": [[0.994, 4.82, 3.093], [5.361, 6.53, 7.91], [9.646, 6.993, 0.268], [9.258, 6.232, 6.094], [4.85, 1.397, 3.422], [2.416, 6.635, 10.623], [1.969, 2.762, 6.101], [11.45, 8.338, 8.517], [7.315, 9.912, 2.87], [6.878, 9.635, 6.213], [5.086, 0.851, 11.304], [9.593, 2.806, 3.299], [3.873, 7.455, 3.796], [7.515, 4.05, 8.893], [2.057, 6.302, 6.418], [10.782, 9.455, 4.77], [3.231, 3.575, 9.704], [8.84, 0.285, 10.297], [5.983, 6.956, 0.273]], "O": [[7.585, 7.684, 7.35], [0.427, 6.286, 8.903], [8.691, 9.169, 4.427], [6.993, 0.159, 11.442], [0.858, 1.135, 1.73], [4.661, 11.246, 1.734], [9.696, 7.764, 9.52], [4.814, 2.469, 1.517], [5.569, 0.459, 6.033], [11.195, 2.909, 7.016], [5.03, 11.417, 8.666], [6.888, 1.977, 7.467], [5.607, 8.71, 1.626], [6.584, 2.859, 4.776], [9.219, 4.853, 3.893], [0.399, 0.368, 7.252], [4.288, 2.945, 6.396], [1.729, 4.168, 7.795], [9.029, 2.433, 5.635], [8.463, 2.487, 10.672], [2.679, 1.142, 4.167], [0.861, 10.517, 3.301], [9.172, 5.075, 10.988], [0.253, 10.818, 9.814], [11.142, 8.199, 2.979], [3.998, 4.724, 11.504], [10.711, 1.42, 11.329], [5.953, 9.256, 4.318], [4.236, 5.872, 5.761], [8.027, 10.038, 8.863], [0.86, 7.762, 0.412], [3.849, 7.755, 0.172], [3.783, 5.471, 8.966], [4.247, 10.252, 10.78], [2.751, 8.803, 2.41], [6.359, 4.708, 7.073], [2.945, 1.516, 8.014], [6.603, 5.576, 4.497], [5.153, 2.72, 9.227], [2.001, 7.603, 4.769], [6.905, 6.095, 9.466], [2.58, 10.328, 8.183], [3.015, 8.096, 9.152], [2.064, 10.4, 0.688], [4.919, 9.076, 7.153], [1.938, 1.055, 10.45], [11.276, 3.731, 9.844], [1.99, 4.647, 5.035], [8.703, 0.008, 6.233], [5.824, 8.439, 9.566], [7.217, 0.393, 3.891], [8.093, 6.613, 1.81], [10.597, 3.72, 1.48], [4.401, 3.724, 3.782], [5.689, 5.413, 1.997], [11.334, 5.578, 6.353], [2.221, 3.6, 1.892], [3.056, 5.875, 2.588], [11.006, 0.572, 4.85], [0.31, 2.818, 3.881], [7.899, 8.124, 11.222], [7.755, 3.508, 2.084], [9.541, 1.235, 8.423], [9.356, 4.931, 7.9], [11.074, 10.24, 0.88], [10.435, 8.094, 6.635]], "Ta": [[0.799, 9.065, 1.784], [1.585, 0.216, 8.695], [0.622, 0.152, 0.072], [11.34, 4.564, 8.075], [5.374, 4.339, 5.376], [7.801, 8.277, 9.23], [5.003, 1.482, 7.645], [7.515, 5.159, 2.843], [4.283, 9.523, 8.876], [10.222, 1.235, 6.705], [4.007, 4.26, 1.825], [3.934, 9.574, 1.034], [7.38, 1.31, 5.615], [0.935, 0.874, 3.572], [10.04, 3.36, 11.258]]}}, "run_times": ["melt and quench on the learned potential PET-MAD-S 1.6 (with VASP's single points, to correct its pressure), 6 runs (100 atoms): 6,060 to 10,302 s each on 4 vCPUs (AMD EPYC).", "r²SCAN+rVV10 relaxation in VASP, 6 runs (100 atoms): 539 to 1,971 s each on 16 vCPUs (AMD EPYC, Intel Xeon).", "r²SCAN response to a field in VASP, 3 runs (100 atoms): 2,204 to 5,669 s each on 16 vCPUs (AMD EPYC).", "r²SCAN response to a field in VASP (again, by damped steps, as the Born charges had missed their sum rule), 2 runs (100 atoms): 3,600 to 5,499 s each on 16 vCPUs (AMD EPYC).", "r²SCAN+rVV10 force constants in VASP (100 atoms): 982 s on 16 vCPUs (AMD EPYC).", "r²SCAN+rVV10 elastic constants in VASP, 6 runs (100 atoms): 916 to 1,858 s each on 16 vCPUs (AMD EPYC).", "HSE06 levels in VASP, 4 runs (100 atoms): 256 to 411 s each on 16 vCPUs (AMD EPYC, Intel Xeon).", "r²SCAN optical spectrum in VASP, 4 runs (100 atoms): 617 to 999 s each on 16 vCPUs (AMD EPYC, Intel Xeon).", "r²SCAN response to a field in VASP, with no result: 7,235 s on 16 vCPUs (AMD EPYC).", "r²SCAN response to a field in VASP (again, by damped steps, as the Born charges had missed their sum rule), with no result: 3,715 s on 16 vCPUs (AMD EPYC)."]}